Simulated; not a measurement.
{"formula": "LaMgCoGa2", "space_group": "P4/mmm", "property": "relaxed structure and formation energy", "method": {"name": "r²SCAN", "program": "dft", "known_error": "On magnetic metals in our tests, it missed measured formation enthalpies by 0.08 eV per atom and volumes by 2% on average. Its competing phases and elements may have used any of our builds. Put on one zero, their energies agreed within 0.13 meV per atom in nine of ten, but about one magnetic run in fifty ended in another state."}, "notes": ["A learned potential took the relaxation's first steps, and DFT finished it. No distortion of lower symmetry was looked for, except any that an order of spins or orbitals brings, so the crystal may be unstable against one.", "The hull is built from a list of measured and predicted phases of these elements, in the same method. Most of those were relaxed by a learned potential and then loosely by DFT, which in a few left the potential's cell as it was.", "In our tests the cohesive energies of 22 transition metals missed by 0.4 eV per atom on average, and a compound carries its elements' errors in proportion.", "The states at the Fermi level are averaged over about 0.1 eV.", "Our list of phases has no other structure of this formula, so none was compared.", "r²SCAN puts the magnetic metals Cr, Fe and Co too low in energy beside many of their compounds, so one that has been made can seem unstable, most of all where that element is among its competing phases. In our tests, the formation energies of CoSb, Co₂P, Zr₂Co, HfCo₂, FeGe, FeSi and Cr₃Si lay about 0.1 to 0.2 eV per atom above measured ones, but those of Pt's alloys with Cr or Fe (CrPt₃, FePt, FePt₃ and Fe₃Pt) lay about as far below."], "caution": "Some of these results are doubtful; see the notes after them.", "values": {"formation_energy_eV_per_atom": -0.36, "energy_above_hull_meV_per_atom": 147, "cohesive_energy_eV_per_atom": 3.57, "band_gap_eV": 0.0, "states_at_fermi_level_per_eV_per_atom": 0.16, "unenhanced_sommerfeld_coefficient_mJ_per_K2_per_mol_of_atoms": 0.39, "density_g_per_cm3": 5.99, "volume_Å3_per_atom": 20.04, "magnetic_order": "antiferromagnetic", "kind_of_order_is_decided_in_this_method": true, "net_moment_μB_per_formula_unit": 0.0, "dimensions_of_bonding": 3, "is_polar": false, "nearest_neighbours_Å": {"Co–Ga": 2.3, "Mg–Co": 2.36, "La–Mg": 3.26}, "neighbours": {"La": "4 Mg at 3.26 Å and 8 Ga at 3.30 Å [cuboctahedron]", "Mg": "2 Co at 2.36 Å (180° apart) and 4 La at 3.26 Å", "Co": "4 Ga at 2.30 Å and 2 Mg at 2.36 Å", "Ga": "2 Co at 2.30 Å (180° apart), 4 Ga at 3.26 Å, 4 La at 3.30 Å and 4 Mg at 3.30 Å"}, "lowest_mixture_of_other_formulas": [{"formula": "LaMg2Ga2", "space_group": "I4/mmm", "share_of_atoms": 0.5, "formation_energy_eV_per_atom": -0.523, "structure_is_from": "OQMD"}, {"formula": "LaGa2", "space_group": "P6/mmm", "share_of_atoms": 0.3, "formation_energy_eV_per_atom": -0.819, "structure_is_from": "the Materials Project"}, {"formula": "Co", "share_of_atoms": 0.2}], "energy_above_that_mixture_meV_per_atom": 147}, "structure": {"cell": {"a": 4.605, "c": 4.724}, "sites": [["La", "1a", 0, 0, 0], ["Mg", "1c", 0.5, 0.5, 0], ["Co", "1d", 0.5, 0.5, 0.5], ["Ga", "2e", 0, 0.5, 0.5]], "relaxed_in": "r²SCAN", "before_relaxation": {"source": "a calculated one from the Alexandria database", "space_group": "P4/mmm", "cell": {"a": 4.626, "c": 4.739}, "sites": [["La", "1a", 0, 0, 0], ["Mg", "1c", 0.5, 0.5, 0], ["Co", "1d", 0.5, 0.5, 0.5], ["Ga", "2e", 0, 0.5, 0.5]]}}, "notes_on_the_results": {"notes": ["The formation energy is relative to double hcp La, hcp Mg, ferromagnetic fcc Co (lower in r²SCAN than its usual form) and α-Ga.", "Only some starts reach its moments, and DFT often gives such a metal moments that the real one lacks, so this one's may not be real.", "It has no gap, as the valence and conduction bands overlap, by at least 0.60 eV."]}, "run_times": {"relaxation_and_ground_state": ["The learned potential PET-OMat, first guess at the structure, which DFT may not use (5 atoms): 10 s on 4 vCPUs (AMD EPYC).", "r²SCAN single point, 15 runs: from 5 s (5 atoms, 320 k-points, light settings) to 20 s (10 atoms, 192 k-points, spin-polarised, light settings) on 4 vCPUs (AMD EPYC), summing to 2.8 min.", "r²SCAN single point (10 atoms, 432 k-points, spin-polarised): 13 s on 16 vCPUs (AMD EPYC).", "r²SCAN relaxation, 2 runs (5 atoms, 360 k-points, 5 steps): 11 to 13 s each on 4 vCPUs (AMD EPYC).", "r²SCAN relaxation (10 atoms, 192 k-points, spin-polarised, 5 steps): 13 s on 16 vCPUs (AMD EPYC).", "r²SCAN single point with band energies, 3 runs (10 atoms, 432 k-points, spin-polarised): from 12 s (bands at 6 k-points) to 56 s (bands at 364 k-points) on 16 vCPUs (AMD EPYC), summing to 90 s.", "Together these used 44 vCPU-minutes."]}}